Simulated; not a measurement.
{"material": "amorphous SiO₂/largely crystalline HfO₂ with an oxide layer of 75% Nb and 25% Sn", "family": "dipole layers between amorphous silica and largely crystalline hafnia", "design": {"dopant": "Nb", "codopant": "Sn", "share": 25}, "added_cations_1e14_per_cm2": {"Nb": 5.44, "Sn": 1.81}, "method": "Learned potentials made this structure. NEP89 quenched the two films, and PET-MAD relaxed them, and then, with every mass set to 25 u, melted the middle of the stack at 5000 K, held it at 3200 K for 4.5 ps, cooled it to 1400 K in 9 ps and then to 100 K, and relaxed it. r²SCAN at 500 eV (PAW, Γ point, dipole correction) then relaxed it for up to 12 steps, towards 0.12 eV/Å. Atoms tagged 0 stayed where the potentials put them, and those tagged 2 moved as one body. The undoped stacks' and crystalline oxides' values were calculated beforehand in the DFT code, with the same PAW files. A threshold shift is the vacuum step of a blank, which is the same stack with a layer of HfO₂, less this stack's.", "check_against_measurements": "This method missed its check: for six elements, differences between mean shifts were 0.32 V off, where 0.25 was allowed and predicting no change gives 0.44. That supports a large change's direction, and not its size. The other quantities are unchecked. No measured shift was compared for Nb. No measured shift was compared for Sn.", "limits": "There is no silicon channel, gate metal or fixed charge, and the layer was put at the interface by hand. The potentials have no explicit long-range electrostatics. PET-MAD's energies favour large dipoles more than r²SCAN's do, so it probably exaggerates differences between layers. The slab's free faces can set its gap. The melt's height is fixed by an assumed volume for each oxide, which the added thickness mostly repeats.", "note": "This is one small glass. Its step scatters from glass to glass by 0.6 to 1.2 V, depending on the layer, so only the mean of many is a prediction. A state's shares are as the DFT code divides it among the atoms, and another division would give other shares.", "zero_of_the_shifts": "The blank only adds HfO₂ to HfO₂, which should shift nothing, yet its vacuum step lies 0.26 ± 0.05 V from that of the stack with no layer, for an unknown cause. So the zero of these shifts is unsure by about that much, and those from the blank were mostly more negative than the measured ones. This layer's mean shift is negative from the blank and positive from the stack with no layer, so the calculation doesn't show which way it moves a threshold.", "threshold_shift_of_all_cells_V": {"mean": -0.261, "standard_error": 0.077, "cells": 123, "mean_from_the_stack_with_no_layer": 0.012}, "r2SCAN": {"vacuum_step_hafnia_less_silica_eV": -0.118, "slab_gap_eV": 2.213, "highest_filled_state_shares": {"O": 0.95, "Si": 0.0, "Hf": 0.05, "Sn": 0.0, "Nb": 0.0}, "lowest_empty_state_shares": {"O": 0.29, "Si": 0.0, "Hf": 0.02, "Sn": 0.01, "Nb": 0.68}, "threshold_shift_V": -1.277, "largest_force_left_eV_per_angstrom": 0.131, "dopants": {"Nb": {"effective_coordination_number": 4.78, "oxygen_bond_angstrom": 1.941, "share_of_its_oxygens_on_Si": 0.17, "share_of_its_oxygens_on_Hf": 0.61}, "Sn": {"effective_coordination_number": 4.91, "oxygen_bond_angstrom": 2.017, "share_of_its_oxygens_on_Si": 0.6, "share_of_its_oxygens_on_Hf": 0.1}}, "Si_O_Si_bridges": 42, "oxygens_on_one_Si": 12, "O_O_bonds": 0}, "structure_from_the_learned_potentials": {"cell_angstrom": [10.5, 10.5, 30.0], "elements": "O O Si O Si O O O O O Si Si O O O O O O O Si O O Si O O O O O Si O O O O Si O Si O Si O O Si O O O Si O O O Si O Si Si Si Si Si O O O O O O O O O Si Si Si Si O Si O Si O O O Hf O O O O O O O Hf Hf O O O O O Hf Hf O O O O O O Hf Hf O O Hf O Hf O O Hf Hf O Hf Hf O O Hf O Hf O O Hf O O O O O O Hf O Hf O O Hf O O O Hf O Hf Hf O O Hf Hf O O O O O O O O O Sn Nb O Nb O O O O O O O Nb Sn Nb O Nb O O Nb", "tags": "111011001000011111000100110010101011101010011011010000000011000001111111212212121112222111212211112111111221122112221222212122221122111211222112111111111111111111111111111", "positions_angstrom": [[3.573, 10.148, 11.957], [10.226, 4.16, 9.532], [1.296, 0.673, 9.432], [2.556, 7.418, 8.858], [9.784, 3.72, 11.057], [7.082, 10.15, 15.328], [2.048, 0.667, 8.031], [3.734, 3.728, 6.097], [1.309, 9.638, 9.952], [0.396, 8.59, 7.813], [4.088, 7.032, 8.508], [5.14, 9.681, 6.979], [4.251, 5.845, 7.42], [3.284, 2.226, 12.817], [0.486, 2.974, 14.852], [5.855, 4.054, 15.388], [0.531, 7.243, 10.282], [2.952, 7.612, 11.326], [7.866, 5.01, 7.708], [4.957, 4.532, 6.782], [5.914, 10.472, 8.18], [8.162, 0.036, 9.568], [1.022, 4.642, 8.671], [4.654, 8.32, 7.718], [8.832, 2.391, 10.882], [6.29, 8.965, 10.32], [7.579, 8.41, 8.009], [7.849, 2.363, 8.448], [5.709, 0.376, 15.755], [9.134, 9.117, 5.937], [0.597, 3.277, 11.903], [1.551, 3.405, 7.759], [6.761, 4.371, 10.006], [1.189, 8.236, 9.162], [7.762, 7.37, 11.75], [1.804, 6.499, 10.982], [5.226, 8.198, 12.549], [7.139, 3.821, 8.528], [4.21, 4.187, 11.109], [9.204, 5.132, 5.565], [3.656, 8.584, 12.418], [6.347, 9.361, 5.903], [3.873, 10.435, 6.306], [2.03, 5.177, 9.893], [6.654, 8.545, 11.834], [7.524, 7.031, 5.822], [6.202, 5.434, 12.135], [1.652, 5.725, 12.376], [2.306, 0.413, 6.447], [2.146, 1.442, 10.603], [7.704, 5.474, 6.16], [7.001, 9.549, 9.003], [0.225, 5.644, 5.953], [2.143, 3.384, 6.217], [7.676, 8.526, 6.384], [5.615, 3.677, 7.999], [6.231, 4.824, 5.753], [2.024, 1.841, 5.714], [4.931, 6.407, 9.793], [10.343, 1.284, 9.126], [0.423, 7.21, 5.497], [0.58, 5.734, 7.547], [1.295, 9.807, 5.782], [1.266, 4.502, 5.388], [0.193, 8.676, 6.222], [5.47, 5.108, 10.707], [7.769, 5.857, 12.374], [8.782, 1.522, 9.509], [8.91, 4.913, 11.7], [8.114, 9.918, 14.097], [7.327, 9.74, 12.702], [2.597, 0.914, 12.092], [9.16, 6.87, 22.777], [0.491, 6.495, 14.874], [7.41, 9.623, 24.55], [5.663, 8.334, 24.171], [0.297, 0.471, 21.025], [2.164, 4.35, 22.587], [3.073, 6.854, 16.004], [3.914, 1.94, 24.609], [3.097, 3.158, 19.498], [3.806, 0.782, 21.042], [5.82, 7.082, 19.119], [9.166, 3.092, 24.175], [0.412, 0.506, 23.076], [5.668, 4.342, 22.59], [0.416, 1.94, 24.604], [9.164, 4.72, 16.159], [0.401, 8.24, 20.064], [3.986, 8.673, 20.066], [9.161, 8.335, 24.169], [9.321, 9.626, 20.518], [3.907, 9.624, 24.545], [7.411, 7.183, 24.597], [5.667, 4.221, 18.364], [8.654, 2.158, 19.873], [4.058, 0.544, 18.594], [6.76, 9.799, 18.404], [7.412, 5.751, 23.071], [5.237, 10.188, 20.089], [7.442, 10.477, 20.737], [10.2, 4.337, 18.662], [10.013, 6.579, 19.098], [0.798, 3.079, 20.754], [2.256, 8.279, 19.29], [3.909, 7.185, 24.597], [3.912, 4.38, 24.542], [2.102, 4.734, 20.362], [9.371, 3.834, 20.593], [0.408, 9.626, 24.541], [3.91, 5.754, 23.071], [7.351, 7.799, 18.146], [7.56, 5.109, 20.972], [7.416, 1.938, 24.612], [3.913, 0.506, 23.083], [0.414, 4.381, 24.538], [4.511, 2.357, 18.205], [5.666, 9.593, 22.592], [2.163, 6.873, 22.773], [5.666, 3.089, 24.177], [2.165, 1.621, 22.788], [1.692, 10.301, 19.171], [5.662, 6.867, 22.78], [0.171, 5.555, 20.906], [2.16, 9.596, 22.587], [9.164, 4.346, 22.587], [2.165, 3.092, 24.173], [5.665, 1.617, 22.795], [1.992, 1.46, 20.302], [1.294, 0.598, 13.013], [9.163, 1.621, 22.791], [7.414, 0.504, 23.084], [1.377, 4.517, 16.669], [9.959, 1.368, 16.416], [8.501, 7.862, 19.821], [2.161, 8.337, 24.166], [1.762, 8.81, 17.346], [5.832, 5.379, 20.03], [0.411, 5.756, 23.065], [7.417, 4.379, 24.545], [9.156, 9.596, 22.59], [7.217, 4.684, 16.998], [9.038, 6.876, 15.38], [0.412, 7.185, 24.593], [1.439, 0.055, 15.67], [4.57, 9.767, 16.037], [3.636, 2.721, 16.351], [2.829, 8.437, 13.792], [9.052, 0.754, 13.909], [9.429, 10.405, 18.512], [1.077, 1.926, 18.153], [7.165, 6.694, 16.382], [2.486, 3.934, 12.049], [4.469, 3.064, 14.784], [5.211, 1.333, 14.5], [10.214, 3.353, 16.971], [8.195, 2.836, 17.492], [9.036, 8.69, 14.567], [3.93, 5.499, 20.856], [9.503, 7.492, 17.362], [8.008, 5.659, 18.565], [1.773, 6.301, 19.033], [6.075, 1.79, 19.507], [1.982, 5.566, 15.29], [2.856, 8.901, 15.682], [0.64, 0.176, 17.601], [3.138, 4.413, 14.096], [0.27, 1.216, 14.509], [8.11, 5.938, 13.926], [6.061, 1.428, 16.964], [7.595, 1.219, 18.618]]}, "structure_after_r2SCAN": {"cell_angstrom": [10.5, 10.5, 30.0], "elements": "O O Si O Si O O O O O Si Si O O O O O O O Si O O Si O O O O O Si O O O O Si O Si O Si O O Si O O O Si O O O Si O Si Si Si Si Si O O O O O O O O O Si Si Si Si O Si O Si O O O Hf O O O O O O O Hf Hf O O O O O Hf Hf O O O O O O Hf Hf O O Hf O Hf O O Hf Hf O Hf Hf O O Hf O Hf O O Hf O O O O O O Hf O Hf O O Hf O O O Hf O Hf Hf O O Hf Hf O O O O O O O O O Sn Nb O Nb O O O O O O O Nb Sn Nb O Nb O O Nb", "tags": "111011001000011111000100110010101011101010011011010000000011000001111111212212121112222111212211112111111221122112221222212122221122111211222112111111111111111111111111111", "positions_angstrom": [[3.612, 10.049, 11.894], [10.221, 4.156, 9.529], [1.293, 0.663, 9.429], [2.556, 7.418, 8.858], [9.791, 3.692, 11.054], [7.059, 10.018, 15.336], [2.048, 0.667, 8.031], [3.734, 3.728, 6.097], [1.288, 9.633, 9.954], [0.396, 8.59, 7.813], [4.088, 7.032, 8.508], [5.14, 9.681, 6.979], [4.251, 5.845, 7.42], [3.356, 2.125, 12.751], [0.466, 2.705, 14.815], [5.831, 3.699, 15.417], [0.519, 7.232, 10.272], [2.91, 7.552, 11.325], [7.866, 5.01, 7.708], [4.957, 4.532, 6.782], [5.914, 10.472, 8.18], [8.159, 0.033, 9.562], [1.022, 4.642, 8.671], [4.654, 8.32, 7.718], [8.837, 2.365, 10.881], [6.303, 8.917, 10.301], [7.579, 8.41, 8.009], [7.849, 2.363, 8.448], [5.622, 0.115, 15.754], [9.134, 9.117, 5.937], [0.62, 3.236, 11.863], [1.551, 3.405, 7.759], [6.756, 4.362, 9.997], [1.189, 8.236, 9.162], [7.691, 7.225, 11.73], [1.764, 6.452, 10.988], [5.186, 8.053, 12.505], [7.139, 3.821, 8.528], [4.15, 4.102, 10.975], [9.204, 5.132, 5.565], [3.635, 8.5, 12.418], [6.347, 9.361, 5.903], [3.873, 10.435, 6.306], [2.021, 5.182, 9.87], [6.608, 8.422, 11.809], [7.524, 7.031, 5.822], [6.104, 5.309, 12.12], [1.648, 5.643, 12.372], [2.306, 0.413, 6.447], [2.178, 1.406, 10.581], [7.704, 5.474, 6.16], [7.001, 9.549, 9.003], [0.225, 5.644, 5.953], [2.143, 3.384, 6.217], [7.676, 8.526, 6.384], [5.615, 3.677, 7.999], [6.231, 4.824, 5.753], [2.024, 1.841, 5.714], [4.918, 6.386, 9.789], [10.343, 1.28, 9.115], [0.423, 7.21, 5.497], [0.58, 5.734, 7.547], [1.295, 9.807, 5.782], [1.266, 4.502, 5.388], [0.193, 8.676, 6.222], [5.417, 5.049, 10.667], [7.673, 5.719, 12.363], [8.782, 1.514, 9.505], [8.889, 4.848, 11.716], [8.063, 9.679, 14.111], [7.265, 9.584, 12.715], [2.65, 0.82, 12.046], [8.771, 6.57, 22.695], [0.322, 6.226, 14.858], [7.022, 9.322, 24.469], [5.274, 8.033, 24.089], [-0.079, 0.188, 20.951], [1.776, 4.05, 22.506], [2.973, 6.657, 15.932], [3.526, 1.64, 24.528], [2.836, 2.852, 19.491], [3.441, 0.454, 20.949], [5.656, 6.563, 19.03], [8.778, 2.791, 24.094], [0.023, 0.206, 22.995], [5.28, 4.041, 22.509], [0.027, 1.64, 24.522], [9.064, 4.395, 16.147], [0.129, 7.983, 20.062], [3.821, 8.314, 19.976], [8.772, 8.034, 24.088], [9.016, 9.305, 20.471], [3.519, 9.324, 24.463], [7.023, 6.882, 24.516], [5.512, 3.827, 18.387], [8.266, 1.963, 19.884], [3.804, 0.194, 18.459], [6.479, 9.452, 18.359], [7.023, 5.451, 22.989], [4.955, 9.923, 20.058], [7.135, 10.184, 20.664], [10.336, 3.981, 18.56], [9.864, 6.349, 19.012], [0.408, 2.804, 20.692], [2.026, 8.036, 19.322], [3.521, 6.884, 24.515], [3.523, 4.079, 24.461], [1.688, 4.394, 20.254], [8.896, 3.75, 20.42], [0.019, 9.325, 24.46], [3.522, 5.453, 22.989], [7.084, 7.536, 18.15], [7.115, 4.846, 20.935], [7.028, 1.638, 24.53], [3.524, 0.206, 23.001], [0.025, 4.08, 24.457], [4.232, 2.026, 18.193], [5.277, 9.292, 22.511], [1.774, 6.572, 22.691], [5.278, 2.788, 24.096], [1.776, 1.32, 22.707], [1.407, 10.012, 19.166], [5.273, 6.566, 22.699], [-0.194, 5.3, 20.816], [1.771, 9.296, 22.505], [8.776, 4.045, 22.506], [1.776, 2.792, 24.091], [5.277, 1.317, 22.714], [1.606, 1.21, 20.291], [1.36, 0.485, 12.968], [8.774, 1.32, 22.71], [7.025, 0.203, 23.002], [1.344, 4.275, 16.555], [9.898, 1.052, 16.325], [8.231, 7.532, 19.759], [1.772, 8.036, 24.085], [1.588, 8.526, 17.336], [5.36, 4.963, 20.067], [0.023, 5.455, 22.984], [7.028, 4.078, 24.464], [8.768, 9.295, 22.509], [7.122, 4.273, 17.098], [8.872, 6.553, 15.406], [0.024, 6.884, 24.511], [1.399, -0.225, 15.656], [4.575, 9.41, 16.02], [3.504, 2.483, 16.288], [2.809, 8.386, 13.787], [9.096, 0.423, 13.852], [9.16, 10.171, 18.47], [0.912, 1.593, 18.111], [7.046, 6.232, 16.504], [2.508, 3.852, 12.044], [4.405, 2.811, 14.759], [5.054, 1.035, 14.51], [10.192, 3.069, 16.92], [8.132, 2.44, 17.444], [8.855, 8.372, 14.589], [3.487, 5.236, 20.805], [9.231, 7.274, 17.345], [8.166, 5.025, 18.718], [1.498, 6.085, 18.975], [5.761, 1.434, 19.489], [1.879, 5.368, 15.207], [2.789, 8.684, 15.716], [0.42, -0.16, 17.561], [3.097, 4.235, 14.061], [0.28, 0.944, 14.477], [7.913, 5.716, 13.928], [5.905, 1.162, 16.982], [7.354, 0.936, 18.609]]}, "run_times": ["melt and quench of 2 cells with the learned potential PET-MAD, 64 runs (171 atoms): 3,361 to 6,929 s each on 4 vCPUs (AMD EPYC, Intel Xeon).", "r²SCAN relaxation, 128 runs (171 atoms): 155 to 892 s each on 16 vCPUs (AMD EPYC, Intel Xeon).", "HSE06 single point, 4 runs (171 atoms): 633 to 824 s each on 16 vCPUs (AMD EPYC, Intel Xeon)."]}